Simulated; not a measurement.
{"formula": "MnPd2F8", "space_group": "C2/c", "property": "Bader charges", "method": {"name": "r²SCAN+U (U = 1.7 eV on Mn), with Bader's analysis of the density", "program": "our DFT code", "known_error": "In our tests on over 100 crystals, our DFT code's and VASP's mean charges of an element differed by 0.01 e in the median, and by about 0.3 e at most, in perchlorates, where our DFT code's match a calculation with all the electrons."}, "notes": ["Sites are numbered by element in the order of the structure's list, and are given only where an element's atoms differ by 0.05 e or more.", "A Bader charge is not an oxidation state: in a salt it's usually smaller, and in an alloy it also counts how the atoms share the space.", "Our own script averages the atoms' charges, and gives any maximum of the density on a bond between two like atoms of a non-metal or metalloid to those atoms.", "The remaining notes are on the crystal's structure and ground state.", "r²SCAN+U can choose the wrong magnetic order, or give one to a crystal that really has none."], "caution": "The crystal's structure or ground state is in some doubt; see the notes after the results.", "values": {"mean_charges_e": {"Mn": 2.02, "Pd": 1.41, "F": -0.61}, "charges_of_unlike_sites_e": {"F1": -0.62, "F2": -0.64, "F3": -0.55, "F4": -0.61}, "mean_basin_volumes_Å3": {"Mn": 8.9, "Pd": 13.3, "F": 14.0}}, "structure": {"cell": {"a": 10.392, "b": 8.447, "c": 7.42, "beta": 110.6}, "sites": [["Mn", "4e", 0, 0.1664, 0.25], ["Pd", "8f", 0.134, 0.4924, 0.5857], ["F", "8f", 0.1215, 0.2728, 0.5069], ["F", "8f", 0.1297, 0.0135, 0.2912], ["F", "8f", 0.1377, 0.4158, 0.8404], ["F", "8f", 0.138, 0.2905, 0.1716]], "relaxed_in": "r²SCAN+U (U = 1.7 eV on Mn)", "starting_structure": "a calculated one from the Alexandria database"}, "ground_state": {"method": "r²SCAN+U", "program": "our DFT code", "energy_above_hull_meV_per_atom": 113, "magnetic_order": "antiferromagnetic"}, "notes_on_the_results": {"notes": ["The basins leave out 3% of the cell, where the density is under 0.001 electrons per bohr³.", "The remaining notes are on the crystal's structure and ground state.", "In its magnetic order, a distortion shifts atoms by up to 0.02 Å, which is averaged out in the structure that is given.", "The crystal has moments on Pd, which has no U, and in our tests on such compounds the gap in r²SCAN+U was typically a third of HSE06's."]}, "run_times": {"this_property": ["Our DFT code, r²SCAN+U single point with Bader charges (44 atoms, 80 k-points, spin-polarised): 2.9 min on 16 vCPUs (AMD EPYC)."]}}